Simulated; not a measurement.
{"series": "XPS lines: interstitial H in a stack of SiO₂ on Si(001) (model 2), by its depth at interface 2, Si(001) under SiO₂", "what_changes": "its depth. The atom with the hole differs too, as each member says", "about": "These values are gathered from the members' own records, and the series may have further members that aren't given here. A pair of members is compared in the methods that have both. The methods disagree on it if two put it in opposite orders, each by more than any stated margin, and it's otherwise too close to tell if one is within that margin. Signs are counted likewise. A percentage is null where the mean size is within the margin. Agreement between methods doesn't show that they're right.", "quantities": [{"quantity": "the change that the defect makes in an atom's Si 2p binding energy, in eV, with the defect in charge −1", "methods_and_checks": ["XPS binding energies by ΔSCF in VASP 6.6.1, with plane waves to 420 eV and PAW potentials, in the screened hybrid HSE06, the meta-GGA r²SCAN and the GGA PBEsol, each self-consistent. A binding energy is the total energy with one core electron taken from one atom, less the ground state's, with the atoms held. The valence electrons relax about the hole. The hole is spherical and has no spin, and the other core electrons are frozen, so there are no multiplets, spin–orbit splittings, satellites or widths. The structures were relaxed beforehand in our DFT code's HSE06. The runs have the one k-point (¼, ¼, ¼). The electron leaves the cell, and the hole's periodic images are removed by this study's own solution of Komsa and Pasquarello's model, with the layers' calculated optical permittivities. That leaves a lone hole at its nearest interface, with the thick layer on each side going on for ever, and with any layer of under 8.5 Å between them as it is. No layer has free carriers. The defect has the lowest form that a search found near its site, from starts that were built by rule or proposed by learned potentials. It's named as it was built, and its bonds show what it became. Only a few of the added and near atoms have a hole. Most near ones were picked for a bond to an added atom or for the largest change of their potential in our DFT code, so they aren't typical. Each charge has the spin that a search for lower electronic states found in our DFT code, and keeps it with the hole. Of the charges that stayed at the defect, those given are up to three that HSE06 has lowest as the Fermi level crosses the gap of Si, with the one at its top, and the neutral one of a bare O vacancy. None under −4 was tried, and those over +4 only for some impurities and added protons. The defect's own images are removed by that model too, with static permittivities, and its cell is lined up with the clean stack at the far atoms. Each binding energy is calculated as a difference from the same line in a gas, and put on an absolute scale by the measured Si 2p at 107.3 eV in SiH₄ (as given in Ozaki, arXiv:1607.05544, 2016). A shift uses no measured value. The valence edge of Si is its bulk's, at the layer's middle in the clean stack, in each functional's own bands, and a crystal's includes spin–orbit coupling. Its distance from this cell's last filled level is our DFT code's, with r²SCAN's for PBEsol. A measurement from the Fermi level is higher by that level's height over the edge. Against measurements, this study's HSE06 values (r²SCAN's at metals) were off on average by 0.32 eV (28.4%) in 55 shifts of atoms at interfaces or defects (with the right sign in 50 of the 51 of 0.3 eV or more), 0.33 eV (12.1%) in 16 shifts between layers (with the right sign in 16 of the 16 of 0.3 eV or more) and 0.42 eV (42% of a typical shift of 1 eV) in 38 lines counted from another element's or from a metal's Fermi level. Our marks are 25% with nine right signs in ten for each of the first two groups, and 0.5 eV for the third. By those, the first misses. Without GeO₂'s values, whose miss led us to change Ge's PAW file, the first group was 0.29 eV (26.6%) off, and the first misses. 49 more measured values have no calculated one. A measured peak's assignment to a bonding is itself often inferred, and some were measured on another shell, as Ga's and Ge's 3d. Of the shifts in the first two groups, Si's 36 were 0.20 eV (10.8%) off. As a test of the frozen core, HSE06's shifts between gas molecules were set against all-electron ΔSCF in PySCF: Si 2p was, on average over 5 shifts, 0.26 eV (12%) too large. Each value is one atom's, in one small model, and atoms of one bonding differ by a few tenths of an eV in a glass. The core is frozen but for the hole."], "members": [{"member": "interstitial H, 9.1 Å into the Si from interface 1: Si77, bonded to the added H, with bonds to four Si and one H", "HSE06": -0.46, "r²SCAN": -0.46, "PBEsol": -0.42}, {"member": "interstitial H, 9.1 Å into the Si from interface 1: Si87, 4.2 Å from the defect's centre, with bonds to four Si", "HSE06": -0.73, "r²SCAN": -0.71, "PBEsol": -0.61}, {"member": "interstitial H, 9.1 Å into the Si from interface 1: Si88, 2.6 Å from the defect's centre, with bonds to four Si", "HSE06": -0.59, "r²SCAN": -0.57, "PBEsol": -0.5}, {"member": "interstitial H, 3.8 Å into the amorphous SiO₂ from interface 2: Si174, bonded to the added H, with bonds to four O and one H", "HSE06": -2.13, "r²SCAN": -2.09, "PBEsol": -1.98}, {"member": "interstitial H, at interface 2: Si145, bonded to the added H, with bonds to three Si, one H and one O", "HSE06": -0.8, "r²SCAN": -0.77, "PBEsol": -0.72}, {"member": "interstitial H, at interface 2: Si18, 2.5 Å from the defect's centre, with bonds to three Si and one O", "HSE06": -1.15, "r²SCAN": -1.09, "PBEsol": -0.96}, {"member": "interstitial H, 2.5 Å into the Si from interface 2: Si16, bonded to the added H, with bonds to three Si, one H and one O", "HSE06": -0.94, "r²SCAN": -0.93, "PBEsol": -0.87}, {"member": "interstitial H, 2.5 Å into the Si from interface 2: Si25, 2.6 Å from the defect's centre, with bonds to four Si", "HSE06": -0.83, "r²SCAN": -0.8, "PBEsol": -0.7}, {"member": "interstitial H, 3.1 Å into the Si from interface 2: Si159, 4.3 Å from the defect's centre, with bonds to two O and two Si", "HSE06": -0.43, "r²SCAN": -0.41, "PBEsol": -0.36}, {"member": "interstitial H, 3.1 Å into the Si from interface 2: Si16, bonded to the added H, with bonds to three Si, one H and one O", "r²SCAN": -1.0, "PBEsol": -0.92}]}, {"quantity": "the change that the defect makes in an atom's Si 2p binding energy, in eV, with the defect in charge +1", "methods_and_checks": ["XPS binding energies by ΔSCF in VASP 6.6.1, with plane waves to 420 eV and PAW potentials, in the screened hybrid HSE06, the meta-GGA r²SCAN and the GGA PBEsol, each self-consistent. A binding energy is the total energy with one core electron taken from one atom, less the ground state's, with the atoms held. The valence electrons relax about the hole. The hole is spherical and has no spin, and the other core electrons are frozen, so there are no multiplets, spin–orbit splittings, satellites or widths. The structures were relaxed beforehand in our DFT code's HSE06. The runs have the one k-point (¼, ¼, ¼). The electron leaves the cell, and the hole's periodic images are removed by this study's own solution of Komsa and Pasquarello's model, with the layers' calculated optical permittivities. That leaves a lone hole at its nearest interface, with the thick layer on each side going on for ever, and with any layer of under 8.5 Å between them as it is. No layer has free carriers. The defect has the lowest form that a search found near its site, from starts that were built by rule or proposed by learned potentials. It's named as it was built, and its bonds show what it became. Only a few of the added and near atoms have a hole. Most near ones were picked for a bond to an added atom or for the largest change of their potential in our DFT code, so they aren't typical. Each charge has the spin that a search for lower electronic states found in our DFT code, and keeps it with the hole. Of the charges that stayed at the defect, those given are up to three that HSE06 has lowest as the Fermi level crosses the gap of Si, with the one at its top, and the neutral one of a bare O vacancy. None under −4 was tried, and those over +4 only for some impurities and added protons. The defect's own images are removed by that model too, with static permittivities, and its cell is lined up with the clean stack at the far atoms. Each binding energy is calculated as a difference from the same line in a gas, and put on an absolute scale by the measured Si 2p at 107.3 eV in SiH₄ (as given in Ozaki, arXiv:1607.05544, 2016). A shift uses no measured value. The valence edge of Si is its bulk's, at the layer's middle in the clean stack, in each functional's own bands, and a crystal's includes spin–orbit coupling. Its distance from this cell's last filled level is our DFT code's, with r²SCAN's for PBEsol. A measurement from the Fermi level is higher by that level's height over the edge. Against measurements, this study's HSE06 values (r²SCAN's at metals) were off on average by 0.32 eV (28.4%) in 55 shifts of atoms at interfaces or defects (with the right sign in 50 of the 51 of 0.3 eV or more), 0.33 eV (12.1%) in 16 shifts between layers (with the right sign in 16 of the 16 of 0.3 eV or more) and 0.42 eV (42% of a typical shift of 1 eV) in 38 lines counted from another element's or from a metal's Fermi level. Our marks are 25% with nine right signs in ten for each of the first two groups, and 0.5 eV for the third. By those, the first misses. Without GeO₂'s values, whose miss led us to change Ge's PAW file, the first group was 0.29 eV (26.6%) off, and the first misses. 49 more measured values have no calculated one. A measured peak's assignment to a bonding is itself often inferred, and some were measured on another shell, as Ga's and Ge's 3d. Of the shifts in the first two groups, Si's 36 were 0.20 eV (10.8%) off. As a test of the frozen core, HSE06's shifts between gas molecules were set against all-electron ΔSCF in PySCF: Si 2p was, on average over 5 shifts, 0.26 eV (12%) too large. Each value is one atom's, in one small model, and atoms of one bonding differ by a few tenths of an eV in a glass. The core is frozen but for the hole."], "members": [{"member": "interstitial H, 7.3 Å into the Si from interface 1: Si77, bonded to the added H, with bonds to three Si and one H", "HSE06": 1.15}, {"member": "interstitial H, 7.3 Å into the Si from interface 1: Si87, 3.1 Å from the defect's centre, with bonds to four Si", "HSE06": 0.45, "r²SCAN": 0.43, "PBEsol": 0.38}, {"member": "interstitial H, 7.3 Å into the Si from interface 1: Si88, bonded to the added H, with bonds to three Si and one H", "HSE06": 1.11}, {"member": "interstitial H, 5.4 Å into the amorphous SiO₂ from interface 1: Si174, 3.9 Å from the defect's centre, with bonds to four O", "HSE06": 0.63, "r²SCAN": 0.62, "PBEsol": 0.59}, {"member": "interstitial H, 0.2 Å into the Si from interface 2: Si159, bonded to the added H, with bonds to two O, one H and one Si", "note": "With the defect in charge +1, Si16 lies 2.0 Å from its own site in the clean stack; 7 bonds beyond the defect's own atoms have formed or broken, so the changes include a rearrangement of the stack.", "HSE06": 1.23, "r²SCAN": 1.03, "PBEsol": 0.85}, {"member": "interstitial H, 0.2 Å into the Si from interface 2: Si16, bonded to the added H, with bonds to two Si, one H and one O", "note": "With the defect in charge +1, Si16 lies 2.0 Å from its own site in the clean stack; 7 bonds beyond the defect's own atoms have formed or broken, so the changes include a rearrangement of the stack.", "HSE06": 1.35, "r²SCAN": 1.11}, {"member": "interstitial H, 0.3 Å into the Si from interface 2: Si159, bonded to the added H, with bonds to two O, one H and one Si"}, {"member": "interstitial H, 1.9 Å into the Si from interface 2: Si145, bonded to the added H, with bonds to two Si, one H and one O", "HSE06": 1.49}, {"member": "interstitial H, 1.9 Å into the Si from interface 2: Si18, bonded to the added H, with bonds to two Si, one H and one O", "HSE06": 1.19, "r²SCAN": 1.09, "PBEsol": 0.9}, {"member": "interstitial H, 2.5 Å into the Si from interface 2: Si16, bonded to the added H, with bonds to two Si, one H and one O"}]}, {"quantity": "the change that the defect makes in an atom's O 1s binding energy, in eV, with the defect in charge +1", "methods_and_checks": ["XPS binding energies by ΔSCF in VASP 6.6.1, with plane waves to 420 eV and PAW potentials, in the screened hybrid HSE06, the meta-GGA r²SCAN and the GGA PBEsol, each self-consistent. A binding energy is the total energy with one core electron taken from one atom, less the ground state's, with the atoms held. The valence electrons relax about the hole. The hole is spherical and has no spin, and the other core electrons are frozen, so there are no multiplets, spin–orbit splittings, satellites or widths. The structures were relaxed beforehand in our DFT code's HSE06. The runs have the one k-point (¼, ¼, ¼). The electron leaves the cell, and the hole's periodic images are removed by this study's own solution of Komsa and Pasquarello's model, with the layers' calculated optical permittivities. That leaves a lone hole at its nearest interface, with the thick layer on each side going on for ever, and with any layer of under 8.5 Å between them as it is. No layer has free carriers. The defect has the lowest form that a search found near its site, from starts that were built by rule or proposed by learned potentials. It's named as it was built, and its bonds show what it became. Only a few of the added and near atoms have a hole. Most near ones were picked for a bond to an added atom or for the largest change of their potential in our DFT code, so they aren't typical. Each charge has the spin that a search for lower electronic states found in our DFT code, and keeps it with the hole. Of the charges that stayed at the defect, those given are up to three that HSE06 has lowest as the Fermi level crosses the gap of Si, with the one at its top, and the neutral one of a bare O vacancy. None under −4 was tried, and those over +4 only for some impurities and added protons. The defect's own images are removed by that model too, with static permittivities, and its cell is lined up with the clean stack at the far atoms. Each binding energy is calculated as a difference from the same line in a gas, and put on an absolute scale by the measured O 1s at 539.9 eV in H₂O (as given in Huang, J. Chem. Theory Comput., 20, 7990, 2024). A shift uses no measured value. The valence edge of Si is its bulk's, at the layer's middle in the clean stack, in each functional's own bands, and a crystal's includes spin–orbit coupling. Its distance from this cell's last filled level is our DFT code's, with r²SCAN's for PBEsol. A measurement from the Fermi level is higher by that level's height over the edge. Against measurements, this study's HSE06 values (r²SCAN's at metals) were off on average by 0.32 eV (28.4%) in 55 shifts of atoms at interfaces or defects (with the right sign in 50 of the 51 of 0.3 eV or more), 0.33 eV (12.1%) in 16 shifts between layers (with the right sign in 16 of the 16 of 0.3 eV or more) and 0.42 eV (42% of a typical shift of 1 eV) in 38 lines counted from another element's or from a metal's Fermi level. Our marks are 25% with nine right signs in ten for each of the first two groups, and 0.5 eV for the third. By those, the first misses. Without GeO₂'s values, whose miss led us to change Ge's PAW file, the first group was 0.29 eV (26.6%) off, and the first misses. 49 more measured values have no calculated one. A measured peak's assignment to a bonding is itself often inferred, and some were measured on another shell, as Ga's and Ge's 3d. Of the shifts in the first two groups, O's 12 were 0.50 eV (32.1%) off. As a test of the frozen core, HSE06's shifts between gas molecules were set against all-electron ΔSCF in PySCF: O 1s was, on average over 15 shifts, 0.02 eV (1%) off. Each value is one atom's, in one small model, and atoms of one bonding differ by a few tenths of an eV in a glass. The core is frozen but for the hole."], "members": [{"member": "interstitial H, 5.4 Å into the amorphous SiO₂ from interface 1: O217, 3.8 Å from the defect's centre, with bonds to two Si", "HSE06": 0.63, "r²SCAN": 0.63, "PBEsol": 0.59}, {"member": "interstitial H, 5.4 Å into the amorphous SiO₂ from interface 1: O222, bonded to the added H, with bonds to two Si and one H", "HSE06": 4.03, "r²SCAN": 4.03, "PBEsol": 3.82}, {"member": "interstitial H, 0.2 Å into the Si from interface 2: O137, 2.6 Å from the defect's centre, with bonds to two Si", "note": "With the defect in charge +1, Si16 lies 2.0 Å from its own site in the clean stack; 7 bonds beyond the defect's own atoms have formed or broken, so the changes include a rearrangement of the stack.", "HSE06": 1.05, "r²SCAN": 0.99, "PBEsol": 0.9}, {"member": "interstitial H, 0.3 Å into the Si from interface 2: O252, 2.6 Å from the defect's centre, with bonds to two Si"}, {"member": "interstitial H, 1.9 Å into the Si from interface 2: O206, 2.7 Å from the defect's centre, with bonds to two Si", "HSE06": 0.89, "r²SCAN": 0.85, "PBEsol": 0.75}, {"member": "interstitial H, 2.5 Å into the Si from interface 2: O137, 2.7 Å from the defect's centre, with bonds to two Si", "HSE06": 0.69, "r²SCAN": 0.64, "PBEsol": 0.56}]}, {"quantity": "the change that the defect makes in an atom's O 1s binding energy, in eV, with the defect in charge −1", "methods_and_checks": ["XPS binding energies by ΔSCF in VASP 6.6.1, with plane waves to 420 eV and PAW potentials, in the screened hybrid HSE06, the meta-GGA r²SCAN and the GGA PBEsol, each self-consistent. A binding energy is the total energy with one core electron taken from one atom, less the ground state's, with the atoms held. The valence electrons relax about the hole. The hole is spherical and has no spin, and the other core electrons are frozen, so there are no multiplets, spin–orbit splittings, satellites or widths. The structures were relaxed beforehand in our DFT code's HSE06. The runs have the one k-point (¼, ¼, ¼). The electron leaves the cell, and the hole's periodic images are removed by this study's own solution of Komsa and Pasquarello's model, with the layers' calculated optical permittivities. That leaves a lone hole at its nearest interface, with the thick layer on each side going on for ever, and with any layer of under 8.5 Å between them as it is. No layer has free carriers. The defect has the lowest form that a search found near its site, from starts that were built by rule or proposed by learned potentials. It's named as it was built, and its bonds show what it became. Only a few of the added and near atoms have a hole. Most near ones were picked for a bond to an added atom or for the largest change of their potential in our DFT code, so they aren't typical. Each charge has the spin that a search for lower electronic states found in our DFT code, and keeps it with the hole. Of the charges that stayed at the defect, those given are up to three that HSE06 has lowest as the Fermi level crosses the gap of Si, with the one at its top, and the neutral one of a bare O vacancy. None under −4 was tried, and those over +4 only for some impurities and added protons. The defect's own images are removed by that model too, with static permittivities, and its cell is lined up with the clean stack at the far atoms. Each binding energy is calculated as a difference from the same line in a gas, and put on an absolute scale by the measured O 1s at 539.9 eV in H₂O (as given in Huang, J. Chem. Theory Comput., 20, 7990, 2024). A shift uses no measured value. The valence edge of Si is its bulk's, at the layer's middle in the clean stack, in each functional's own bands, and a crystal's includes spin–orbit coupling. Its distance from this cell's last filled level is our DFT code's, with r²SCAN's for PBEsol. A measurement from the Fermi level is higher by that level's height over the edge. Against measurements, this study's HSE06 values (r²SCAN's at metals) were off on average by 0.32 eV (28.4%) in 55 shifts of atoms at interfaces or defects (with the right sign in 50 of the 51 of 0.3 eV or more), 0.33 eV (12.1%) in 16 shifts between layers (with the right sign in 16 of the 16 of 0.3 eV or more) and 0.42 eV (42% of a typical shift of 1 eV) in 38 lines counted from another element's or from a metal's Fermi level. Our marks are 25% with nine right signs in ten for each of the first two groups, and 0.5 eV for the third. By those, the first misses. Without GeO₂'s values, whose miss led us to change Ge's PAW file, the first group was 0.29 eV (26.6%) off, and the first misses. 49 more measured values have no calculated one. A measured peak's assignment to a bonding is itself often inferred, and some were measured on another shell, as Ga's and Ge's 3d. Of the shifts in the first two groups, O's 12 were 0.50 eV (32.1%) off. As a test of the frozen core, HSE06's shifts between gas molecules were set against all-electron ΔSCF in PySCF: O 1s was, on average over 15 shifts, 0.02 eV (1%) off. Each value is one atom's, in one small model, and atoms of one bonding differ by a few tenths of an eV in a glass. The core is frozen but for the hole."], "members": [{"member": "interstitial H, 3.8 Å into the amorphous SiO₂ from interface 2: O217, 2.2 Å from the defect's centre, with bonds to two Si", "HSE06": -2.73, "r²SCAN": -2.69, "PBEsol": -2.53}, {"member": "interstitial H, 3.8 Å into the amorphous SiO₂ from interface 2: O222, 3.2 Å from the defect's centre, with bonds to two Si", "HSE06": -0.51, "r²SCAN": -0.51, "PBEsol": -0.47}, {"member": "interstitial H, at interface 2: O206, 2.3 Å from the defect's centre, with bonds to two Si", "HSE06": -1.35, "r²SCAN": -1.32, "PBEsol": -1.2}, {"member": "interstitial H, 2.5 Å into the Si from interface 2: O137, 2.3 Å from the defect's centre, with bonds to two Si", "HSE06": -1.11, "r²SCAN": -1.09, "PBEsol": -0.97}, {"member": "interstitial H, 3.1 Å into the Si from interface 2: O137, 3.3 Å from the defect's centre, with bonds to two Si", "HSE06": -1.14, "r²SCAN": -1.11, "PBEsol": -1.0}], "agreement": {"margin": 0.1, "all methods": {"on_each_member's_sign": {"agree": 5, "disagree": 0}, "on_each_pair's_order": {"agree": 9, "disagree": 0, "too_close_to_tell": 1}}, "r²SCAN against HSE06": {"on_each_member's_sign": {"agree": 5, "disagree": 0}, "on_each_pair's_order": {"agree": 9, "disagree": 0, "too_close_to_tell": 1}, "mean_difference": 0.024, "mean_absolute_difference_as_percent_of_the_mean_size": 1.8, "mean_absolute_difference_in_changes_between_members_as_percent_of_their_mean_size": 1.9}, "PBEsol against HSE06": {"on_each_member's_sign": {"agree": 5, "disagree": 0}, "on_each_pair's_order": {"agree": 9, "disagree": 0, "too_close_to_tell": 1}, "mean_difference": 0.134, "mean_absolute_difference_as_percent_of_the_mean_size": 9.8, "mean_absolute_difference_in_changes_between_members_as_percent_of_their_mean_size": 7.1}}}, {"quantity": "the change that the defect makes in an atom's O 1s binding energy, in eV, with the defect in charge 0", "methods_and_checks": ["XPS binding energies by ΔSCF in VASP 6.6.1, with plane waves to 420 eV and PAW potentials, in the screened hybrid HSE06, the meta-GGA r²SCAN and the GGA PBEsol, each self-consistent. A binding energy is the total energy with one core electron taken from one atom, less the ground state's, with the atoms held. The valence electrons relax about the hole. The hole is spherical and has no spin, and the other core electrons are frozen, so there are no multiplets, spin–orbit splittings, satellites or widths. The structures were relaxed beforehand in our DFT code's HSE06. The runs have the one k-point (¼, ¼, ¼). The electron leaves the cell, and the hole's periodic images are removed by this study's own solution of Komsa and Pasquarello's model, with the layers' calculated optical permittivities. That leaves a lone hole at its nearest interface, with the thick layer on each side going on for ever, and with any layer of under 8.5 Å between them as it is. No layer has free carriers. The defect has the lowest form that a search found near its site, from starts that were built by rule or proposed by learned potentials. It's named as it was built, and its bonds show what it became. Only a few of the added and near atoms have a hole. Most near ones were picked for a bond to an added atom or for the largest change of their potential in our DFT code, so they aren't typical. Each charge has the spin that a search for lower electronic states found in our DFT code, and keeps it with the hole. Of the charges that stayed at the defect, those given are up to three that HSE06 has lowest as the Fermi level crosses the gap of Si, with the one at its top, and the neutral one of a bare O vacancy. None under −4 was tried, and those over +4 only for some impurities and added protons. The defect's own images are removed by that model too, with static permittivities, and its cell is lined up with the clean stack at the far atoms. Each binding energy is calculated as a difference from the same line in a gas, and put on an absolute scale by the measured O 1s at 539.9 eV in H₂O (as given in Huang, J. Chem. Theory Comput., 20, 7990, 2024). A shift uses no measured value. The valence edge of Si is its bulk's, at the layer's middle in the clean stack, in each functional's own bands, and a crystal's includes spin–orbit coupling. Its distance from this cell's last filled level is our DFT code's, with r²SCAN's for PBEsol. A measurement from the Fermi level is higher by that level's height over the edge. Against measurements, this study's HSE06 values (r²SCAN's at metals) were off on average by 0.32 eV (28.4%) in 55 shifts of atoms at interfaces or defects (with the right sign in 50 of the 51 of 0.3 eV or more), 0.33 eV (12.1%) in 16 shifts between layers (with the right sign in 16 of the 16 of 0.3 eV or more) and 0.42 eV (42% of a typical shift of 1 eV) in 38 lines counted from another element's or from a metal's Fermi level. Our marks are 25% with nine right signs in ten for each of the first two groups, and 0.5 eV for the third. By those, the first misses. Without GeO₂'s values, whose miss led us to change Ge's PAW file, the first group was 0.29 eV (26.6%) off, and the first misses. 49 more measured values have no calculated one. A measured peak's assignment to a bonding is itself often inferred, and some were measured on another shell, as Ga's and Ge's 3d. Of the shifts in the first two groups, O's 12 were 0.50 eV (32.1%) off. As a test of the frozen core, HSE06's shifts between gas molecules were set against all-electron ΔSCF in PySCF: O 1s was, on average over 15 shifts, 0.02 eV (1%) off. Each value is one atom's, in one small model, and atoms of one bonding differ by a few tenths of an eV in a glass. The core is frozen but for the hole."], "members": [{"member": "interstitial H, 0.1 Å into the Si from interface 2: O252, 2.6 Å from the defect's centre, with bonds to two Si", "HSE06": 0.16, "r²SCAN": 0.16, "PBEsol": 0.15}, {"member": "interstitial H, 0.1 Å into the Si from interface 2: O137, 2.9 Å from the defect's centre, with bonds to two Si", "HSE06": 0.03, "r²SCAN": 0.02, "PBEsol": 0.02}, {"member": "interstitial H, 1.9 Å into the Si from interface 2: O137, 2.6 Å from the defect's centre, with bonds to two Si", "HSE06": -0.11, "r²SCAN": -0.12, "PBEsol": -0.11}], "agreement": {"margin": 0.1, "all methods": {"on_each_member's_sign": {"agree": 2, "disagree": 0, "too_close_to_tell": 1}, "on_each_pair's_order": {"agree": 3, "disagree": 0}}, "r²SCAN against HSE06": {"on_each_member's_sign": {"agree": 2, "disagree": 0, "too_close_to_tell": 1}, "on_each_pair's_order": {"agree": 3, "disagree": 0}, "mean_difference": -0.00667, "mean_absolute_difference_as_percent_of_the_mean_size": null, "mean_absolute_difference_in_changes_between_members_as_percent_of_their_mean_size": 3.7}, "PBEsol against HSE06": {"on_each_member's_sign": {"agree": 2, "disagree": 0, "too_close_to_tell": 1}, "on_each_pair's_order": {"agree": 3, "disagree": 0}, "mean_difference": -0.00667, "mean_absolute_difference_as_percent_of_the_mean_size": null, "mean_absolute_difference_in_changes_between_members_as_percent_of_their_mean_size": 3.7}}}, {"quantity": "the change that the defect makes in an atom's Si 2p binding energy, in eV, with the defect in charge 0", "methods_and_checks": ["XPS binding energies by ΔSCF in VASP 6.6.1, with plane waves to 420 eV and PAW potentials, in the screened hybrid HSE06, the meta-GGA r²SCAN and the GGA PBEsol, each self-consistent. A binding energy is the total energy with one core electron taken from one atom, less the ground state's, with the atoms held. The valence electrons relax about the hole. The hole is spherical and has no spin, and the other core electrons are frozen, so there are no multiplets, spin–orbit splittings, satellites or widths. The structures were relaxed beforehand in our DFT code's HSE06. The runs have the one k-point (¼, ¼, ¼). The electron leaves the cell, and the hole's periodic images are removed by this study's own solution of Komsa and Pasquarello's model, with the layers' calculated optical permittivities. That leaves a lone hole at its nearest interface, with the thick layer on each side going on for ever, and with any layer of under 8.5 Å between them as it is. No layer has free carriers. The defect has the lowest form that a search found near its site, from starts that were built by rule or proposed by learned potentials. It's named as it was built, and its bonds show what it became. Only a few of the added and near atoms have a hole. Most near ones were picked for a bond to an added atom or for the largest change of their potential in our DFT code, so they aren't typical. Each charge has the spin that a search for lower electronic states found in our DFT code, and keeps it with the hole. Of the charges that stayed at the defect, those given are up to three that HSE06 has lowest as the Fermi level crosses the gap of Si, with the one at its top, and the neutral one of a bare O vacancy. None under −4 was tried, and those over +4 only for some impurities and added protons. The defect's own images are removed by that model too, with static permittivities, and its cell is lined up with the clean stack at the far atoms. Each binding energy is calculated as a difference from the same line in a gas, and put on an absolute scale by the measured Si 2p at 107.3 eV in SiH₄ (as given in Ozaki, arXiv:1607.05544, 2016). A shift uses no measured value. The valence edge of Si is its bulk's, at the layer's middle in the clean stack, in each functional's own bands, and a crystal's includes spin–orbit coupling. Its distance from this cell's last filled level is our DFT code's, with r²SCAN's for PBEsol. A measurement from the Fermi level is higher by that level's height over the edge. Against measurements, this study's HSE06 values (r²SCAN's at metals) were off on average by 0.32 eV (28.4%) in 55 shifts of atoms at interfaces or defects (with the right sign in 50 of the 51 of 0.3 eV or more), 0.33 eV (12.1%) in 16 shifts between layers (with the right sign in 16 of the 16 of 0.3 eV or more) and 0.42 eV (42% of a typical shift of 1 eV) in 38 lines counted from another element's or from a metal's Fermi level. Our marks are 25% with nine right signs in ten for each of the first two groups, and 0.5 eV for the third. By those, the first misses. Without GeO₂'s values, whose miss led us to change Ge's PAW file, the first group was 0.29 eV (26.6%) off, and the first misses. 49 more measured values have no calculated one. A measured peak's assignment to a bonding is itself often inferred, and some were measured on another shell, as Ga's and Ge's 3d. Of the shifts in the first two groups, Si's 36 were 0.20 eV (10.8%) off. As a test of the frozen core, HSE06's shifts between gas molecules were set against all-electron ΔSCF in PySCF: Si 2p was, on average over 5 shifts, 0.26 eV (12%) too large. Each value is one atom's, in one small model, and atoms of one bonding differ by a few tenths of an eV in a glass. The core is frozen but for the hole."], "members": [{"member": "interstitial H, 0.1 Å into the Si from interface 2: Si159, bonded to the added H, with bonds to two O, one H and one Si", "note": "Another record of it has -0.08 in HSE06.", "HSE06": -0.09, "r²SCAN": -0.07, "PBEsol": -0.12}, {"member": "interstitial H, 0.1 Å into the Si from interface 2: Si16, 2.9 Å from the defect's centre, with bonds to three Si and one O", "HSE06": -0.02, "r²SCAN": -0.03, "PBEsol": -0.04}, {"member": "interstitial H, 1.9 Å into the Si from interface 2: Si16, bonded to the added H, with bonds to two Si, one H and one O", "HSE06": -0.2, "r²SCAN": -0.18, "PBEsol": -0.22}], "agreement": {"margin": 0.1, "all methods": {"on_each_member's_sign": {"agree": 1, "disagree": 0, "too_close_to_tell": 2}, "on_each_pair's_order": {"agree": 1, "disagree": 0, "too_close_to_tell": 2}}, "r²SCAN against HSE06": {"on_each_member's_sign": {"agree": 1, "disagree": 0, "too_close_to_tell": 2}, "on_each_pair's_order": {"agree": 2, "disagree": 0, "too_close_to_tell": 1}, "mean_difference": 0.01, "mean_absolute_difference_as_percent_of_the_mean_size": 16.1, "mean_absolute_difference_in_changes_between_members_as_percent_of_their_mean_size": 16.7}, "PBEsol against HSE06": {"on_each_member's_sign": {"agree": 1, "disagree": 0, "too_close_to_tell": 2}, "on_each_pair's_order": {"agree": 1, "disagree": 0, "too_close_to_tell": 2}, "mean_difference": -0.0233, "mean_absolute_difference_as_percent_of_the_mean_size": 22.6, "mean_absolute_difference_in_changes_between_members_as_percent_of_their_mean_size": 5.6}}}]}